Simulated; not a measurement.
{"formula": "CeFe4P12", "space_group": "Im-3", "property": "the elastic constants, and the bulk, shear and Young's moduli, in HSE06", "method": {"name": "small strains in HSE06, starting from the crystal as relaxed in HSE06", "program": "dft", "run_in": "HSE06", "in_general": "The crystal is relaxed in HSE06, with D3 dispersion if its ground state is in HSE06+D3 or has layers, chains or molecules, and strained slightly along each independent direction, in its magnetic order. Each cell's atoms are relaxed on a coarse k-mesh, and r²SCAN's change of stress on a fine one corrects for that, except in magnetic, correlated or nearly gapless insulators. The moduli are Hill's means at 0 K. The DFT code relaxes the crystal and each strained cell's atoms, and gives the stresses. Our own scripts combine them and fit the constants."}, "structure": {"cell": {"a": 7.731}, "sites": [["Ce", "2a", 0, 0, 0], ["Fe", "8c", 0.25, 0.25, 0.25], ["P", "24g", 0, 0.1499, 0.3536]], "relaxed_in": "HSE06", "starting_structure": "a calculated one from the Materials Project"}, "values": {"bulk_modulus_in_HSE06_in_GPa": 162, "shear_modulus_in_HSE06_in_GPa": 143, "Young's_modulus_in_HSE06_in_GPa": 332}, "notes_on_the_results": {"notes": ["The DFT code strained the relaxed crystal in HSE06. Its largest moment is 0.84 μB. Its stresses are corrected for a coarse k-mesh by runs of r²SCAN.", "Elastic constants in GPa (atoms relaxed under strains of about 1%): C₁₁ = 368, C₁₂ = 58.9, C₄₄ = 136.", "A polycrystal, by Hill's mean: bulk modulus 162 GPa, shear modulus 143 GPa, Young's modulus 332 GPa, Poisson's ratio 0.16.", "Held at HSE06's lattice and not its own, and with its atoms relaxed, r²SCAN gives a bulk modulus of 178 GPa and a shear modulus of 149 GPa."], "on_the_method": {"caveats": ["The DFT code strained the relaxed crystal in HSE06. Its largest moment is 0.84 μB. Its stresses are corrected for a coarse k-mesh by runs of r²SCAN."]}}, "run_times": {"this_calculation": ["r²SCAN relaxation in a fixed cell for the elastic constants, 6 runs (17 atoms, 6×6×6 k-mesh, spin-polarised): from 29 s (4 steps) to 1.9 min (5 steps) on 16 vCPUs (AMD EPYC), summing to 7.7 min.", "HSE06 relaxation in a fixed cell for the elastic constants, 3 runs (17 atoms, 32 k-points, spin-polarised): from 3.6 min (3 steps) to 14 min (4 steps) on 16 vCPUs (AMD EPYC), summing to 28 min.", "r²SCAN single point for the elastic constants, 8 runs (17 atoms, spin-polarised): from 41 s (32 k-points) to 2.0 min (6×6×6 k-mesh) on 4 vCPUs (Intel Xeon), summing to 12 min.", "r²SCAN single point for the elastic constants, 4 runs (17 atoms, 6×6×6 k-mesh, spin-polarised): 56 s to 1.8 min each on 16 vCPUs, summing to 5.6 min.", "Together these used 12 vCPU-hours."]}}